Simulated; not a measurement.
{"formula": "RhPtAuIn", "space_group": "Pmmm", "property": "orbital make-up of the electronic states", "method": {"name": "r²SCAN, with Löwdin's projections of the states", "program": "our DFT code", "known_error": "In our tests on 61 crystals, our DFT code and VASP agreed within 0.05 eV on a centre and 1 point on a share nine times in ten, but another choice of orbitals often changes a share by 10 to 60% of itself, and typically moves a centre by 0.1 eV, or by 0.3 for an early metal's d and 0.7 for a metal's p."}, "notes": ["Our DFT code projects the states on free atoms' orbitals, made orthogonal by Löwdin's method, and our own script averages over energy, so counts and shares are approximate.", "A shell's centre is the mean energy of the middle 80% of its filled states, over all its element's atoms, and its marks are the means around their 10% and 90% points. Its count includes its share of the bonds, so a formally empty shell has one too.", "Energies are from the Fermi level, and states are counted down to −12 eV, or −17 for In 5s and In 5p. A shell may have gaps between its marks, so its centre is a mean and needn't be a level. Weight in a distant band can pull a mark far out, and the centre too.", "Densities of states are of both spins, and are converged to about 5%, except beside narrow peaks and in dips. Those at the Fermi level are averaged over about 0.1 eV, so beside a steep edge they take in its tail.", "The rest of the states lies in shells that aren't named, such as most elements' outer s, or in no orbital, as between the atoms. Most metals' empty p shells aren't projected on, so their neighbours' counts and shares take in part of that weight.", "These states are calculated without spin–orbit coupling, which would split Au 5d, In 5p and Pt 5d."], "structure": {"cell": {"a": 3.835, "b": 4.087, "c": 4.184}, "sites": [["Rh", "1a", 0, 0, 0], ["Pt", "1g", 0, 0.5, 0.5], ["Au", "1d", 0.5, 0, 0.5], ["In", "1f", 0.5, 0.5, 0]], "relaxed_in": "r²SCAN", "starting_structure": "a calculated one from the Alexandria database"}, "values": {"filled_shells": {"Rh 4d": {"electrons_per_atom": 8.4, "centre_eV": -1.81, "lower_mark_eV": -4.6, "upper_mark_eV": -0.4}, "Pt 5d": {"electrons_per_atom": 9.1, "centre_eV": -2.83, "lower_mark_eV": -5.4, "upper_mark_eV": -0.8}, "Au 5d": {"electrons_per_atom": 9.6, "centre_eV": -4.57, "lower_mark_eV": -5.9, "upper_mark_eV": -1.9}, "In 5s": {"electrons_per_atom": 1.2, "centre_eV": -6.31, "lower_mark_eV": -8.7, "upper_mark_eV": -1.1}, "In 5p": {"electrons_per_atom": 2.0, "centre_eV": -4.24, "lower_mark_eV": -7.1, "upper_mark_eV": -1.3}}, "states_at_the_fermi_level_per_eV_per_atom": 0.82, "mean_states_per_eV_per_atom_in_ranges_from_the_fermi_level": {"−1.5 to 0 eV": 1.3, "−0.3 to 0 eV": 1.01, "0 to 0.3 eV": 0.55, "0 to 1.5 eV": 0.27}, "shares_at_the_fermi_level_percent": {"Rh 4d": 49, "Pt 5d": 22, "Au 5d": 11, "In 5s": 4, "In 5p": 4, "the rest": 10}, "states_at_the_fermi_level_per_eV_per_atom_of_its_element": {"Rh 4d": 1.62, "Pt 5d": 0.71, "Au 5d": 0.38, "In 5s": 0.13, "In 5p": 0.13}}, "ground_state": {"method": "r²SCAN", "program": "our DFT code", "energy_above_hull_meV_per_atom": 54, "magnetic_order": "none"}, "notes_on_the_results": {"notes": ["Within 1.5 eV of the Fermi level the density of states, per eV and atom and averaged over about 0.1 eV, is highest (1.96) at −1.25 eV. It stays above half of that from −1.78 to −0.73 eV, which reaches beyond those 1.5 eV. Within 1.5 eV of the Fermi level it is lowest (0.10) at +0.90 eV."]}, "run_times": {"this_property": ["Our DFT code, r²SCAN single point with density of states (4 atoms, 9×9×9 k-mesh, 4,352-point k-mesh for the density of states): 33 s on 4 vCPUs (AMD EPYC)."]}}